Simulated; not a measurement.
{"formula": "BaSrAuGe2Si", "space_group": "Fmmm", "property": "Mössbauer parameters", "of": {"nucleus": "197Au"}, "method": {"name": "r²SCAN", "program": "dft", "known_error": "Those of linear gold(I) were 11 to 38% too small, and those of square-planar gold(III) up to 1.9 mm/s off, most of all where the measured one is near zero."}, "notes": ["Spin–orbit coupling is left out, which can move the gradients at and beside Au. In our tests it moved some heavy elements' by next to nothing, and Bi's in Bi₂Se₃ by over half.", "The line was fitted to shifts from −1.47 to +2.45 mm/s, so one outside that range may be further off."], "values": {"sites": {"Au": {"isomer_shift_mm_per_s": null, "quadrupole_splitting_mm_per_s": 3.58, "Vzz_1e21_V_per_m2": 33.3, "asymmetry": 0.31, "Vzz_axis": "along b"}}}, "structure": {"cell": {"a": 8.629, "b": 9.68, "c": 14.914}, "sites": [["Ba", "8h", 0, 0.2498, 0], ["Sr", "8f", 0.25, 0.25, 0.25], ["Au", "8i", 0, 0, 0.1744], ["Ge", "16n", 0.2454, 0, 0.415], ["Si", "8i", 0, 0, 0.3352]], "relaxed_in": "r²SCAN", "starting_structure": "a calculated one from the Open Quantum Materials Database"}, "ground_state": {"method": "r²SCAN", "program": "dft", "energy_above_hull_meV_per_atom": 8, "magnetic_order": "none"}, "notes_on_the_results": {"notes": ["The parameters are for atoms at rest. Velocities are for the γ ray of 77.3 keV. The splitting has the sign of eQVzz, for the ground level's tabulated quadrupole moment Q of +547 mb (Stone, IAEA, INDC(NDS)-0833, 2021).", "At Au the isomer shift comes out as +3.64 mm/s.", "By Löwdin's projections in the DFT code, Au's d orbitals hold 9.60 electrons, and dxy + dx²−y² − (dxz + dyz)/2 − dz² is −0.06, with z along the axis of Vzz. These counts move charge from anions to cations, so they compare only between sites with like neighbours, and to about 0.03 electron. A positive imbalance makes Vzz more positive, but uneven p orbitals, which aren't counted, often outweigh it.", "The isomer shift is against a source in Pt, from the density at the nucleus by a straight line that is fitted to the measured shifts of 12 sites. It misses those by nearly a fifth of their range, so the shift isn't given as a value."]}, "run_times": {"this_property": ["r²SCAN single point with electric field gradients (12 atoms, 600 k-points): 88 s on 4 vCPUs (Intel Xeon).", "r²SCAN single point with electric field gradients on a coarser k-mesh as a check (12 atoms, 288 k-points): 30 s on 4 vCPUs (Intel Xeon).", "r²SCAN single point (12 atoms, 288 k-points): 18 s on 16 vCPUs (AMD EPYC).", "Together these used 13 vCPU-minutes."]}}